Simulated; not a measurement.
{"formula": "Y2CuAuO4", "space_group": "P-6m2", "property": "Mössbauer parameters", "of": {"nucleus": "197Au"}, "method": {"name": "r²SCAN", "program": "dft", "known_error": "Those of linear gold(I) were 11 to 38% too small, and those of square-planar gold(III) up to 1.9 mm/s off, most of all where the measured one is near zero."}, "notes": ["Spin–orbit coupling is left out, which can move the gradients at and beside Au. In our tests it moved some heavy elements' by next to nothing, and Bi's in Bi₂Se₃ by over half.", "The remaining notes are on the crystal's structure and ground state.", "r²SCAN binds monovalent Cu in oxides too weakly against divalent Cu and the metal, by about 0.1 eV for each Cu atom in our test against measurement. So it makes Cu₂O unstable against CuO and Cu, though the real one is stable.", "r²SCAN puts Cu's and Ag's filled d levels too high, so such a compound's gap is typically 0.8 to 1.5 eV too narrow, and can close."], "values": {"sites": {"Au": {"isomer_shift_mm_per_s": null, "quadrupole_splitting_mm_per_s": -3.89, "Vzz_1e21_V_per_m2": -36.7, "asymmetry": 0, "Vzz_axis": "along c (towards a neighbouring O)"}}}, "structure": {"cell": {"a": 3.545, "c": 11.691}, "sites": [["Y", "2g", 0, 0, 0.2421], ["Cu", "1c", "1/3", "2/3", 0], ["Au", "1f", "2/3", "1/3", 0.5], ["O", "2h", "1/3", "2/3", 0.1546], ["O", "2i", "2/3", "1/3", 0.3272]], "relaxed_in": "r²SCAN", "starting_structure": "a calculated one from the Open Quantum Materials Database"}, "ground_state": {"method": "r²SCAN", "program": "dft", "energy_above_hull_meV_per_atom": 95, "magnetic_order": "none"}, "notes_on_the_results": {"notes": ["The parameters are for atoms at rest. Velocities are for the γ ray of 77.3 keV. The splitting has the sign of eQVzz, for the ground level's tabulated quadrupole moment Q of +547 mb (Stone, IAEA, INDC(NDS)-0833, 2021).", "At Au the isomer shift comes out as +1.17 mm/s.", "By Löwdin's projections in the DFT code, Au's d orbitals hold 9.54 electrons, and dxy + dx²−y² − (dxz + dyz)/2 − dz² is +0.40, with z along the axis of Vzz. These counts move charge from anions to cations, so they compare only between sites with like neighbours, and to about 0.03 electron. A positive imbalance makes Vzz more positive, but uneven p orbitals, which aren't counted, often outweigh it.", "The isomer shift is against a source in Pt, from the density at the nucleus by a straight line that is fitted to the measured shifts of 12 sites. It misses those by nearly a fifth of their range, so the shift isn't given as a value."]}, "run_times": {"this_property": ["r²SCAN single point with electric field gradients (8 atoms, 484 k-points): 13 s on 4 vCPUs (Intel Xeon).", "r²SCAN single point (8 atoms, 484 k-points): 16 s on 4 vCPUs (AMD EPYC).", "Together these used 1.9 vCPU-minutes."]}}